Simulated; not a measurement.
{"formula": "Sc2GaVO6", "space_group": "R3", "property": "effective masses", "method": {"name": "r²SCAN+U without spin–orbit coupling or phonons, as the bare bands' conductivity masses, averaged over each edge's carriers at 300 K", "program": "The DFT code and BoltzTraP2 26.3.1"}, "notes": ["A carrier's mass is the harmonic mean over directions.", "The distance to the next band is the least at one k-point, among the states within 0.1 eV of the edge.", "The masses are averaged over magnetic domains.", "The moments are held in their order, which a real crystal may have lost at 300 K. Another order, even of nearly the same energy, can halve or double a heavy mass.", "These masses can depend strongly on the U, and with the same U two codes differed by a quarter in one of our tests. Real carriers in such a crystal may hop as small polarons, which are left out.", "The remaining notes are on the crystal's structure and ground state.", "In our tests on oxides, the gap in r²SCAN with a U missed measured ones by 0.5 eV on average, and was about as often too wide as too narrow.", "r²SCAN+U can choose the wrong magnetic order, or give one to a crystal that really has none."], "caution": "Some of these results are doubtful; see the notes after them.", "structure": {"cell": {"a": 5.184, "c": 13.832}, "sites": [["Sc", "3a", 0, 0, 0], ["Sc", "3a", 0, 0, 0.4965], ["Ga", "3a", 0, 0, 0.2111], ["V", "3a", 0, 0, 0.7082], ["O", "9b", 0.0447, 0.3528, 0.2752], ["O", "9b", 0.0463, 0.6887, 0.7763]], "relaxed_in": "r²SCAN+U (U = 1 eV on V)", "starting_structure": "a calculated one from the Alexandria database"}, "values": {"electron_mass_mₑ": 21, "electron_masses_by_direction_mₑ": {"in the ab plane": 33, "along c": 12}, "electron_density_of_states_mass_mₑ": 15, "effective_density_of_conduction_states_at_300_K_per_cm3": 1.5e+21, "distance_to_the_next_conduction_band_of_its_spin_eV": 0.93, "hole_mass_mₑ": 21, "hole_masses_by_direction_mₑ": {"in the ab plane": 19, "along c": 27}, "hole_density_of_states_mass_mₑ": 19, "effective_density_of_valence_states_at_300_K_per_cm3": 2.1e+21, "distance_to_the_next_valence_band_of_its_spin_eV": 0.02}, "ground_state": {"method": "r²SCAN+U", "program": "dft", "energy_above_hull_meV_per_atom": 52, "magnetic_order": "antiferromagnetic"}, "notes_on_the_results": {"notes": ["The gap of these bands, 1.59 eV, is well under HSE06's, 3.14, but HSE06 can overstate the gaps of such compounds, so either may be the nearer.", "The magnetic cell is twice as large as the crystal's primitive cell. That folds the bands, so the next band can be the same one, brought from another wavevector."], "on_the_method": {"known_error": "We have no test on magnets or on bands as narrow as its electrons' and holes', whose masses depend strongly on the functional and the U, and whose real carriers often hop as small polarons."}}, "run_times": {"this_property": ["r²SCAN+U single point with band energies, 5 runs (20 atoms, 216 k-points, spin-polarised): from 31 s (bands at 2 k-points) to 89 s (bands at 274 k-points) on 16 vCPUs (AMD EPYC), summing to 6.0 min.", "BoltzTraP2, band interpolation and Boltzmann transport (20 atoms, 6 bands, 366 irreducible k-points): 5 s on 4 vCPUs (AMD EPYC).", "Together these used 97 vCPU-minutes."]}}